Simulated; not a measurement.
{"material": "amorphous CaZrO₃ on GaN", "family": "amorphous insulators on GaN and silicon carbide", "design": {"channel": "GaN", "host": "Ca", "guest": "Zr", "share": 0.5, "nitrogen": 0}, "what": "one cell of amorphous CaZrO₃", "formula": "Ca21Zr21O63", "method": "Quenched from the melt with the learned potential PET-MAD, which also gave the vibrations, and relaxed with its cell in r²SCAN (our DFT code). The gap with vibrations is from one snapshot, so its difference from the gap at rest is noisy. A gap is at Γ. It passes over one filled level for every 20 anions, and up to as many empty ones that are spread over fewer than ten atoms. The optical permittivity is from r²SCAN in VASP.", "check_against_measurements": {"summary": "Barriers for holes were compared with 18 photoemission values from three groups, mostly of simple oxides on GaN. A change of insulator within one group's values was 0.63 eV off, against 1.03 eV for predicting no change, but among the metal oxides alone it was hardly better than predicting no change. Barriers for electrons failed the same check (1.6 eV off, no better than no change), and oxynitrides, the interface's own dipole and the other properties are unchecked.", "properties": {"barrier for holes": {"bar": "missed, with an error in a change of 0.63 eV, where 0.5 was allowed and predicting no change gives 1.03", "least_change_taken_as_resolved": "0.65 eV"}}, "failed": {"barrier for electrons": "an error in a change of 1.63 eV, against a bar of 0.50 and 1.60 for predicting no change"}}, "known_limit": "Against 12 measured cases on GaN and SiC, ten of this method's conduction edges were within about 0.8 eV, as often high as low. MgO's was about 3 eV too low, and that of an oxide of Al and Ti 1.5 eV too high. So a change in the barrier for electrons between insulators was no better than predicting none.", "caveats": ["By our own rule, a cell is partly crystallised if its cations' strongest Bragg peak is over half a perfect crystal's. Glassy ones have 0.15 to 0.4 of it, and some lie between.", "The hybrid's gaps of these glasses can miss those of real films by about 2 eV either way. Silica's is 9.9 eV against a measured 8.9 (Afanas'ev and Stesmans, 2000), and MgO's barriers on GaN are 2.3 eV for holes and 0.1 for electrons, against a measured 1.2 and 2.8 (Supardan and colleagues, 2019)."], "quench_ps": 13.8, "partly_crystallised": false, "density_g_cm3": 4.071, "optical_permittivity_zz": 3.639, "gap_ev": {"r2scan": 4.301, "hse06": 5.311, "dielectric_dependent_pbe0": 6.285, "dielectric_dependent_pbe0_with_vibrations": 6.092}, "cations": {"Ca": {"anions_around": 5.81, "median_bond_angstrom": 2.383}, "Zr": {"anions_around": 5.905, "median_bond_angstrom": 2.104}}, "largest_force_left_ev_angstrom": 0.03, "structure_from_learned_potential": {"lattice_angstrom": [[11.554, 0.0, 0.0], [0.0, 11.554, 0.0], [0.0, 0.0, 11.554]], "sites_fractional": [["Ca", 0.155, 0.1972, 0.2696], ["O", 0.5061, 0.9582, 0.7419], ["O", 0.4853, 0.3194, 0.1642], ["Ca", 0.5267, 0.8306, 0.9051], ["Zr", 0.6531, 0.9642, 0.1128], ["O", 0.0314, 0.2825, 0.643], ["O", 0.5375, 0.0461, 0.2371], ["Zr", 0.0817, 0.4898, 0.152], ["O", 0.3031, 0.4314, 0.2736], ["O", 0.0369, 0.5786, 0.7213], ["O", 0.2566, 0.2321, 0.4325], ["O", 0.2065, 0.673, 0.4656], ["O", 0.3961, 0.5373, 0.4583], ["O", 0.7064, 0.9114, 0.9606], ["Zr", 0.6423, 0.0367, 0.645], ["Ca", 0.9254, 0.55, 0.8941], ["Zr", 0.1996, 0.2081, 0.5869], ["O", 0.1021, 0.0623, 0.5792], ["Ca", 0.6619, 0.2373, 0.8966], ["Zr", 0.7196, 0.8602, 0.448], ["O", 0.5744, 0.7307, 0.425], ["Ca", 0.4144, 0.1162, 0.4144], ["Ca", 0.9293, 0.1334, 0.4974], ["Zr", 0.0594, 0.7665, 0.1558], ["O", 0.8709, 0.2304, 0.3144], ["O", 0.7122, 0.3193, 0.1571], ["O", 0.5738, 0.4572, 0.6672], ["Zr", 0.9383, 0.9961, 0.2473], ["O", 0.3399, 0.8979, 0.446], ["O", 0.2407, 0.8928, 0.7312], ["O", 0.5779, 0.1888, 0.7248], ["O", 0.0046, 0.6252, 0.0638], ["Ca", 0.8784, 0.7648, 0.6924], ["Ca", 0.3946, 0.5598, 0.8854], ["O", 0.5954, 0.1129, 0.0241], ["Zr", 0.87, 0.2359, 0.1281], ["O", 0.4032, 0.7211, 0.2692], ["O", 0.7262, 0.4257, 0.4768], ["O", 0.2703, 0.2926, 0.7264], ["Zr", 0.3185, 0.6711, 0.1116], ["Ca", 0.1906, 0.704, 0.68], ["O", 0.7457, 0.5065, 0.9762], ["Ca", 0.3851, 0.4278, 0.6234], ["Ca", 0.3729, 0.9193, 0.2199], ["Zr", 0.2123, 0.5066, 0.4012], ["Zr", 0.3779, 0.9234, 0.6302], ["O", 0.0435, 0.8236, 0.595], ["Ca", 0.3898, 0.151, 0.8077], ["O", 0.9662, 0.8983, 0.099], ["O", 0.5481, 0.403, 0.9265], ["Zr", 0.6563, 0.3129, 0.5902], ["Zr", 0.6206, 0.4464, 0.0859], ["Ca", 0.6916, 0.145, 0.3419], ["Ca", 0.678, 0.5952, 0.5544], ["O", 0.7048, 0.8366, 0.26], ["O", 0.397, 0.746, 0.6208], ["O", 0.6477, 0.5487, 0.2373], ["O", 0.5725, 0.9865, 0.498], ["O", 0.3863, 0.0086, 0.9979], ["O", 0.9859, 0.8548, 0.8312], ["O", 0.011, 0.8238, 0.3121], ["O", 0.9138, 0.0793, 0.7406], ["O", 0.8584, 0.2012, 0.947], ["O", 0.1358, 0.0638, 0.8582], ["O", 0.055, 0.057, 0.3535], ["O", 0.5341, 0.2709, 0.4672], ["O", 0.7466, 0.9002, 0.6248], ["O", 0.2174, 0.8315, 0.1238], ["Zr", 0.0647, 0.9688, 0.7287], ["O", 0.1638, 0.3357, 0.1263], ["O", 0.7846, 0.6013, 0.7378], ["Zr", 0.3877, 0.7152, 0.4536], ["Zr", 0.5844, 0.7123, 0.2421], ["O", 0.8227, 0.9899, 0.3926], ["O", 0.0339, 0.3648, 0.8624], ["Zr", 0.4399, 0.1409, 0.0997], ["O", 0.7409, 0.1615, 0.5535], ["O", 0.5578, 0.6491, 0.8433], ["O", 0.2724, 0.5323, 0.7435], ["O", 0.813, 0.7198, 0.4874], ["O", 0.9344, 0.3995, 0.1364], ["O", 0.3431, 0.7358, 0.9535], ["O", 0.7722, 0.3351, 0.7486], ["Ca", 0.2364, 0.9074, 0.9396], ["Ca", 0.4987, 0.4158, 0.3414], ["O", 0.2392, 0.5271, 0.0344], ["O", 0.0408, 0.496, 0.3365], ["Zr", 0.9179, 0.2492, 0.7802], ["O", 0.1743, 0.6334, 0.2239], ["Ca", 0.8863, 0.9868, 0.9409], ["O", 0.7905, 0.0641, 0.1651], ["Ca", 0.1339, 0.2149, 0.9761], ["Ca", 0.9987, 0.6859, 0.451], ["Zr", 0.6584, 0.5192, 0.8186], ["Ca", 0.8353, 0.4248, 0.315], ["O", 0.0137, 0.1316, 0.1325], ["O", 0.3187, 0.1063, 0.2257], ["O", 0.3369, 0.2504, 0.992], ["O", 0.4536, 0.5463, 0.0982], ["Ca", 0.1379, 0.9154, 0.4493], ["O", 0.3424, 0.0956, 0.6126], ["O", 0.1886, 0.4222, 0.5484], ["Zr", 0.3344, 0.3907, 0.1036], ["Zr", 0.1282, 0.4347, 0.7219], ["O", 0.5319, 0.8191, 0.1115]]}, "structure_after_r2scan": {"lattice_angstrom": [[11.625, 0.143, 0.037], [0.143, 11.633, 0.209], [0.037, 0.209, 11.364]], "sites_fractional": [["Ca", 0.1497, 0.1929, 0.2695], ["O", 0.5034, 0.9584, 0.7481], ["O", 0.4843, 0.3165, 0.1699], ["Ca", 0.5369, 0.8283, 0.9075], ["Zr", 0.6561, 0.9677, 0.1121], ["O", 0.0315, 0.285, 0.6391], ["O", 0.5418, 0.0508, 0.2379], ["Zr", 0.087, 0.4885, 0.1561], ["O", 0.2996, 0.4373, 0.271], ["O", 0.0389, 0.5787, 0.7214], ["O", 0.2477, 0.2285, 0.4308], ["O", 0.2068, 0.6804, 0.4695], ["O", 0.3924, 0.5397, 0.4581], ["O", 0.7114, 0.9143, 0.9599], ["Zr", 0.6384, 0.0364, 0.6472], ["Ca", 0.9282, 0.5399, 0.9035], ["Zr", 0.1952, 0.205, 0.589], ["O", 0.1009, 0.0614, 0.5764], ["Ca", 0.6625, 0.238, 0.8946], ["Zr", 0.7149, 0.8639, 0.4503], ["O", 0.5749, 0.7307, 0.4276], ["Ca", 0.4124, 0.1221, 0.4137], ["Ca", 0.923, 0.1249, 0.4981], ["Zr", 0.0583, 0.7653, 0.1565], ["O", 0.8798, 0.2275, 0.3121], ["O", 0.7144, 0.3166, 0.1657], ["O", 0.5738, 0.4609, 0.6667], ["Zr", 0.9376, 0.9937, 0.2469], ["O", 0.3407, 0.8962, 0.4461], ["O", 0.2387, 0.8912, 0.7297], ["O", 0.577, 0.1887, 0.7264], ["O", 0.0049, 0.6261, 0.0687], ["Ca", 0.8757, 0.7651, 0.6994], ["Ca", 0.3998, 0.5682, 0.8786], ["O", 0.5879, 0.1101, 0.015], ["Zr", 0.8778, 0.2397, 0.1224], ["O", 0.4071, 0.7197, 0.2677], ["O", 0.7184, 0.4217, 0.4667], ["O", 0.2646, 0.2851, 0.7312], ["Zr", 0.3186, 0.6674, 0.1145], ["Ca", 0.1903, 0.7027, 0.6858], ["O", 0.7486, 0.4965, 0.9762], ["Ca", 0.3867, 0.4163, 0.6218], ["Ca", 0.3696, 0.9197, 0.2137], ["Zr", 0.2142, 0.5162, 0.3994], ["Zr", 0.3808, 0.9219, 0.6309], ["O", 0.04, 0.8244, 0.5989], ["Ca", 0.3969, 0.1457, 0.8095], ["O", 0.9677, 0.9005, 0.0985], ["O", 0.5522, 0.4036, 0.9267], ["Zr", 0.6503, 0.3123, 0.589], ["Zr", 0.6208, 0.4443, 0.087], ["Ca", 0.6961, 0.155, 0.3265], ["Ca", 0.6833, 0.5914, 0.5487], ["O", 0.7071, 0.8387, 0.2615], ["O", 0.3984, 0.7438, 0.627], ["O", 0.6466, 0.5529, 0.2313], ["O", 0.5638, 0.9812, 0.5054], ["O", 0.3758, 0.0153, 0.006], ["O", 0.981, 0.8553, 0.8337], ["O", 0.0098, 0.8201, 0.3148], ["O", 0.9119, 0.0834, 0.7327], ["O", 0.8544, 0.2031, 0.9441], ["O", 0.1261, 0.0609, 0.8591], ["O", 0.0526, 0.0494, 0.3517], ["O", 0.5118, 0.287, 0.4836], ["O", 0.7471, 0.9041, 0.6284], ["O", 0.2162, 0.8281, 0.1241], ["Zr", 0.0623, 0.9665, 0.7285], ["O", 0.1685, 0.334, 0.1236], ["O", 0.789, 0.5957, 0.7345], ["Zr", 0.3876, 0.7161, 0.4579], ["Zr", 0.5888, 0.7169, 0.244], ["O", 0.8183, 0.9899, 0.3907], ["O", 0.0328, 0.3603, 0.8611], ["Zr", 0.4394, 0.1437, 0.1027], ["O", 0.7283, 0.1602, 0.5423], ["O", 0.5669, 0.6504, 0.8457], ["O", 0.2735, 0.5254, 0.7449], ["O", 0.8112, 0.7243, 0.4931], ["O", 0.9407, 0.4006, 0.13], ["O", 0.3497, 0.7383, 0.9557], ["O", 0.7703, 0.3324, 0.7407], ["Ca", 0.2393, 0.909, 0.9395], ["Ca", 0.4967, 0.4237, 0.3411], ["O", 0.2373, 0.5316, 0.0344], ["O", 0.0408, 0.4935, 0.3375], ["Zr", 0.9185, 0.2498, 0.776], ["O", 0.1751, 0.6323, 0.2297], ["Ca", 0.8884, 0.992, 0.9403], ["O", 0.792, 0.0686, 0.159], ["Ca", 0.1454, 0.2151, 0.9693], ["Ca", 0.9964, 0.6865, 0.4626], ["Zr", 0.6621, 0.5171, 0.816], ["Ca", 0.843, 0.4212, 0.3141], ["O", 0.0165, 0.1326, 0.1266], ["O", 0.3188, 0.1064, 0.2296], ["O", 0.3435, 0.2563, 0.9879], ["O", 0.4522, 0.5411, 0.094], ["Ca", 0.1398, 0.9093, 0.4503], ["O", 0.3417, 0.0928, 0.614], ["O", 0.1913, 0.4235, 0.5466], ["Zr", 0.3359, 0.3912, 0.1002], ["Zr", 0.1305, 0.433, 0.7203], ["O", 0.5373, 0.8279, 0.112]]}, "run_times": ["r²SCAN and HSE06 on the channel's crystal in our DFT code (4 atoms): 11 s on 16 vCPUs (Intel Xeon).", "melt, quench and vibrations of the glass with PET-MAD, 6 runs (105 atoms): 1,659 to 1,747 s each on 4 vCPUs (AMD EPYC).", "r²SCAN relaxation of the glass in our DFT code, 6 runs (105 atoms): 138 to 1,186 s each on 16 vCPUs (AMD EPYC, Intel Xeon).", "levels of the glass in our DFT code, once with HSE06 and twice with dielectric-dependent PBE0, 6 runs (105 atoms): 215 to 471 s each on 16 vCPUs (AMD EPYC, Intel Xeon).", "melt and quench of the insulator on the channel with PET-MAD, 10 runs (287 atoms): 703 to 1,582 s each on 16 vCPUs (AMD EPYC, Intel Xeon).", "r²SCAN relaxation of the stack in our DFT code, 10 runs (377 atoms): 319 to 1,016 s each on 16 vCPUs (AMD EPYC, Intel Xeon)."]}